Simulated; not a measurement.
{"formula": "LaZn3As3", "space_group": "Pnma", "property": "pair of antisites", "of": {"defect": "La and Zn on each other's sites", "ends_as": "another defect, in which an exchanged atom lies far from the site that it was given", "charge": 0}, "method": {"name": "r²SCAN supercell, relaxed in a fixed cell", "program": "dft", "known_error": "It wasn't checked against measurement; in our tests larger cells changed it by up to 0.52 eV, and may change it by more where the two atoms aren't neighbours or leave their sites."}, "notes": ["Two nearby atoms of unlike elements, from among As, La and Zn, were exchanged in a supercell of 84 atoms that repeats every 11.6 Å, and all atoms were relaxed in the fixed cell.", "Only the neutral defect was calculated, though in a crystal with a gap a charged one may cost less.", "An element's sites are numbered in the order in which the structure lists them."], "caution": "The crystal's structure or ground state is in some doubt; see the notes after the results.", "values": {"energy_to_exchange_two_nearby_atoms_eV": 1.73}, "structure": {"cell": {"a": 12.613, "b": 4.1, "c": 11.563}, "sites": [["La", "4c", 0.1622, 0.25, 0.0602], ["Zn", "4c", 0.0511, 0.25, 0.7655], ["Zn", "4c", 0.2211, 0.25, 0.3485], ["Zn", "4c", 0.4339, 0.25, 0.9643], ["As", "4c", 0.138, 0.25, 0.5664], ["As", "4c", 0.3543, 0.25, 0.7634], ["As", "4c", 0.4139, 0.25, 0.382]], "relaxed_in": "r²SCAN", "starting_structure": "a measured one from the Crystallography Open Database"}, "ground_state": {"method": "r²SCAN", "program": "dft", "energy_above_hull_meV_per_atom": 0, "magnetic_order": "none"}, "notes_on_the_results": {"notes": ["The cheapest pair that stays exchanged is La–Zn2 (3.42 Å), whose exchange takes 1.73 eV.", "The exchanged Zn ends 1.8 Å and the exchanged La ends 1.9 Å from the site that it was given, so the energy is that of what the swap turns into, and not of a plain pair of antisites. The distances that shorten by 0.4 Å or more, to under 3.6 Å, are 2 As–La from 4.24 to 2.97 Å, 1 As–Zn from 3.20 to 2.39 Å, 2 As–Zn from 3.06 to 2.42 Å, 2 La–Zn from 4.78 to 3.39 Å, 1 La–Zn from 5.19 to 3.47 Å and 1 Zn–Zn from 3.69 to 2.70 Å. In all, 1 Zn and 1 La move by 1.8 to 1.9 Å.", "The crystal's gap in r²SCAN is 0.36 eV, and the swap leaves no level deep in it, and no free electrons or holes.", "A learned potential (PET-OMat) finds that La–Zn2 (3.42 Å) goes back, so DFT started that pair from the undistorted crystal. Also relaxed: La–Zn1 (3.69 Å), 0.66 eV higher; As1–Zn3 (2.60 Å), 0.81 eV higher; La–Zn1 (3.94 Å), 0.89 eV higher; As1–Zn2 (4.24 Å), 1.31 eV higher; La–Zn3 (3.60 Å), 1.35 eV higher; As2–Zn2 (2.46 Å), 1.39 eV higher; La–Zn2 (3.52 Å) from its first guess, 1.43 eV higher; As1–Zn1 (2.55 Å), 1.49 eV higher; La–Zn2 (3.52 Å) from a pushed guess, 1.51 eV higher; As3–Zn1 (2.49 Å), 1.95 eV higher; As1–La (5.72 Å) from a pushed guess, 2.10 eV higher; another As1–La (5.72 Å) from a pushed guess, 2.10 eV higher; and 3 more. As2–Zn3 (2.53 Å), As3–Zn2 (2.46 Å), As1–Zn3 (2.53 Å), As1–Zn2 (2.73 Å), As2–Zn1 (2.50 Å), As1–La (3.25 Å) and As3–La (3.20 Å) don't count, since on relaxing one of the two atoms goes back to its own site. But the exchange of As2–Zn3 (2.53 Å) then leaves another defect, with an atom of Zn 1.6 Å from the nearest Zn site. That takes only about 1.4 eV, on the relaxation's k-points and with no further check, so the crystal may disorder more easily than its swap suggests. Further pairs were relaxed only with that potential, which puts As3–La (3.06 Å), As3–Zn3 (4.84 Å), As3–Zn3 (4.89 Å) and 8 more higher, though it can misrank them.", "The remaining notes are on the crystal's structure and ground state.", "In r²SCAN, a gap as narrow as this crystal's is often half the real one, or less."]}, "run_times": {"this_property": ["The learned potential PET-OMat, relaxations of a supercell with an antisite pair, 2 runs (84 atoms): 2.3 min (21 defect positions) and 2.3 min (10 defect positions) on 16 vCPUs (AMD EPYC).", "r²SCAN relaxation in a fixed cell, 23 runs (84 atoms, 8 k-points): from 90 s (7 steps) to 10 min (24 steps) on 16 vCPUs, summing to 75 min.", "r²SCAN single point, 45 runs: from 34 s (28 atoms, 108 k-points) to 5.1 min (84 atoms, 36 k-points) on 16 vCPUs, summing to 86 min.", "r²SCAN single point (28 atoms, 24 k-points): 36 s on 4 vCPUs (Intel Xeon).", "Together these used 44 vCPU-hours.", "Its runs, timed or not, include those on the perfect crystal."]}}